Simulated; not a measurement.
{"formula": "Ag3Al4", "space_group": "I4mm", "property": "Bader charges", "method": {"name": "r²SCAN, with Bader's analysis of the density", "program": "our DFT code", "known_error": "In our tests on over 100 crystals, our DFT code's and VASP's mean charges of an element differed by 0.01 e in the median, and by about 0.3 e at most, in perchlorates, where our DFT code's match a calculation with all the electrons."}, "notes": ["Sites are numbered by element in the order of the structure's list, and are given only where an element's atoms differ by 0.05 e or more.", "A Bader charge is not an oxidation state: in a salt it's usually smaller, and in an alloy it also counts how the atoms share the space.", "Our own script averages the atoms' charges, and gives any maximum of the density on a bond between two like atoms of a non-metal or metalloid to those atoms.", "Electrons between the atoms, as in an electride, count as an atom's unless the density has a maximum there."], "caution": "The crystal's structure or ground state is in some doubt; see the notes after the results.", "values": {"mean_charges_e": {"Ag": -0.56, "Al": 0.42}, "charges_of_unlike_sites_e": {"Ag1": -0.43, "Ag2": -0.79, "Ag3": -0.44, "Al1": 0.16, "Al2": 0.83, "Al3": 0.31, "Al4": 0.37}, "mean_basin_volumes_Å3": {"Ag": 19.2, "Al": 14.3}}, "structure": {"cell": {"a": 2.863, "c": 27.962}, "sites": [["Ag", "2a", 0, 0, 0], ["Ag", "2a", 0, 0, 0.1387], ["Ag", "2a", 0, 0, 0.4219], ["Al", "2a", 0, 0, 0.2819], ["Al", "2a", 0, 0, 0.5685], ["Al", "2a", 0, 0, 0.7102], ["Al", "2a", 0, 0, 0.853]], "relaxed_in": "r²SCAN", "starting_structure": "a calculated one from the Alexandria database"}, "ground_state": {"method": "r²SCAN", "program": "our DFT code", "energy_above_hull_meV_per_atom": 28, "magnetic_order": "none"}, "notes_on_the_results": {"notes": ["The remaining notes are on the crystal's structure and ground state.", "Another structure of this formula, one from Alexandria in space group R-3m, lies 13 meV per atom below the crystal."]}, "run_times": {"this_property": ["Our DFT code, r²SCAN single point with Bader charges (7 atoms, 784 k-points): 37 s on 4 vCPUs (Intel Xeon)."]}}